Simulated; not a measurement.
{"formula": "HfCr2CP", "space_group": "Cmcm", "property": "plasma frequency and Fermi velocity", "method": {"name": "r²SCAN", "program": "The DFT code and BoltzTraP2 26.3.1", "known_error": "In our tests on 28 metals, its plasma frequencies missed the measured ones by 13% in the median and were mostly too high, most of all in the magnets Fe and FeSn, at 1.7 and 2.6 times the measured."}, "notes": ["BoltzTraP2 interpolated the bands from 431 irreducible k-points. The sums over the Fermi surface are at 300 K, without spin–orbit coupling. The plasma frequency is Drude's, unscreened. All electrons are taken to have one mean free path λ, which isn't calculated. Correlations that make electrons heavier are left out.", "These are the figures of the magnetic order that is given, and can change much with that order.", "The remaining notes are on the crystal's structure and ground state.", "r²SCAN puts the magnetic metals Cr, Fe and Co too low in energy beside many of their compounds, so one that has been made can seem unstable, most of all where that element is among its competing phases.", "r²SCAN can give a metal moments that are too large, or that the real one lacks, and can choose the wrong order."], "caution": "The crystal's structure or ground state is in some doubt; see the notes after the results.", "values": {"plasma_frequency_eV": 2.28, "rms_fermi_velocity_1e5_m_per_s": 2.45, "resistivity_times_mean_free_path_1e-16_ohm_m2": 24.7, "lowest_plasma_frequency_eV": 2.06, "highest_plasma_frequency_eV": 2.63, "resistivity_times_mean_free_path_along_best_axis_1e-16_ohm_m2": 18.8, "resistivity_times_mean_free_path_along_worst_axis_1e-16_ohm_m2": 31.4, "spin_polarisation_of_current_percent": -28}, "structure": {"cell": {"a": 3.462, "b": 10.548, "c": 6.811}, "sites": [["Hf", "4c", 0, 0.4614, 0.25], ["Cr", "8f", 0, 0.1717, 0.0606], ["C", "4a", 0, 0, 0], ["P", "4c", 0, 0.7416, 0.25]], "relaxed_in": "r²SCAN", "starting_structure": "a calculated one from the Alexandria database"}, "ground_state": {"method": "r²SCAN", "program": "dft", "energy_above_hull_meV_per_atom": 133, "magnetic_order": "ferrimagnetic", "kind_of_order_is_decided_in_this_method": false}, "notes_on_the_results": {"notes": ["The plasma frequency is 2.63 eV along a, 2.11 along c and 2.06 along b, with a root mean square of 2.28.", "The resistivity times λ is 18.8 × 10⁻¹⁶ Ω m² along a, 27.7 along c and 31.4 along b, with a harmonic mean of 24.7.", "The mean plasma frequency is 1.37 eV for the majority spin and 1.82 eV for the minority spin, which add in squares. In these sums the two spins have 0.19 and 0.22 states per eV and atom, with root-mean-square velocities of 2.17 and 2.66 × 10⁵ m/s. With one relaxation time, the current's spin polarisation is 28%, in favour of the minority spin.", "The remaining notes are on the crystal's structure and ground state.", "The magnetic order is undecided, since the lowest states are too close to rank with confidence.", "In its magnetic order, a distortion shifts atoms by up to 0.04 Å, which is averaged out in the structure that is given."]}, "run_times": {"this_property": ["r²SCAN single point with band energies, 3 runs (10 atoms, 750 k-points, spin-polarised): from 45 s (bands at 168 k-points) to 54 s (bands at 320 k-points) on 16 vCPUs (AMD EPYC), summing to 2.5 min.", "BoltzTraP2, band interpolation and Boltzmann transport, 2 runs (10 atoms, 9 bands): 4 s (168 irreducible k-points) and 4 s (431 irreducible k-points) on 4 vCPUs (Intel Xeon).", "Together these used 41 vCPU-minutes."]}}